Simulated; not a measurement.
{"formula": "MgSnN2", "space_group": "I-42d", "property": "effective masses", "method": {"name": "r²SCAN without spin–orbit coupling or phonons, as the bare bands' conductivity masses, averaged over each edge's carriers at 300 K", "program": "The DFT code and BoltzTraP2 26.3.1", "known_error": "In our tests against HSE06 with spin–orbit coupling, r²SCAN's mean masses were 8% off for the electrons of 12 semiconductors and 13% off for the holes of nine, which were mostly too light."}, "notes": ["A carrier's mass is the harmonic mean over directions.", "The distance to the next band is the least at one k-point, among the states within 0.1 eV of the edge.", "The remaining notes are on the crystal's structure and ground state.", "The gap in r²SCAN is typically 20 to 30% too narrow, by our tests."], "values": {"electron_mass_mₑ": 0.18, "electron_masses_by_direction_mₑ": {"in the ab plane": 0.18, "along c": 0.18}, "electron_density_of_states_mass_mₑ": 0.17, "effective_density_of_conduction_states_at_300_K_per_cm3": 1.8e+18, "conduction_bottom_at": "Γ", "distance_to_the_next_conduction_band_eV": 2.06, "hole_mass_mₑ": 1.4, "hole_masses_by_direction_mₑ": {"in the ab plane": 1.5, "along c": 1.4}, "hole_density_of_states_mass_mₑ": 4.4, "effective_density_of_valence_states_at_300_K_per_cm3": 2.3e+20, "valence_top_at": "Γ", "distance_to_the_next_valence_band_eV": 0.0}, "structure": {"cell": {"a": 4.83, "c": 9.564}, "sites": [["Mg", "4a", 0, 0, 0], ["Sn", "4b", 0, 0, 0.5], ["N", "8d", 0.254, 0.25, 0.125]], "relaxed_in": "r²SCAN", "starting_structure": "a calculated one from the Open Quantum Materials Database"}, "ground_state": {"method": "r²SCAN", "program": "dft", "energy_above_hull_meV_per_atom": 21, "magnetic_order": "none"}, "notes_on_the_results": {"notes": ["The remaining notes are on the crystal's structure and ground state.", "The crystal lies 21 meV per atom above another structure of this formula, one from the Materials Project in space group Pna2_1."]}, "run_times": {"this_property": ["r²SCAN single point with band energies, 4 runs (8 atoms, 75 k-points): from 7 s (bands at 50 k-points) to 21 s (bands at 252 k-points) on 4 vCPUs (AMD EPYC), summing to 57 s.", "r²SCAN single point with band energies, 2 runs (8 atoms, 75 k-points, bands at 320 k-points): 8 to 9 s each on 16 vCPUs (AMD EPYC).", "BoltzTraP2, band interpolation and Boltzmann transport (8 atoms, 4 bands, 670 irreducible k-points): 26 s on 4 vCPUs (AMD EPYC).", "Together these used 10 vCPU-minutes."]}}